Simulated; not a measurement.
{"formula": "GaAlSb2", "space_group": "P-4m2", "property": "a dopant's or impurity's charge states, levels and formation energy", "of": {"defect": "W on Al's site"}, "series": ["Guests on Al's site in GaAlSb2 (P-4m2)", "W on Al's site in different crystals"], "results": {"r²SCAN+rVV10": {"method": {"name": "r²SCAN+rVV10 supercell at one k-point, searched from several starting structures in PBEsol, corrected for its size, and set against HSE06's band edges, with the energies of the states that are stable or nearly so from a larger supercell of 96 atoms at four k-points", "program": "VASP 6.6.1 for the supercells and the alignment of the band edges, and our DFT code for the host's permittivities, gap in HSE06 and competing phases, with our own scripts for the search, the relaxations and the size correction", "known_error": "As it's run here, against 33 measured levels of 4d and 5d metals on a site (21 in Si or Ge), this method was 0.18 eV off on average, or 14% of the gap (35% at worst), and mostly too high, where guessing mid-gap is 26% off. Any that it didn't find in the gap (5) count as at its edge. That passed our mark. The tests of the method as it's run here weren't blind: the calculation, and our rules for which values count, were refined after results on those cases had been seen, though nothing was fitted to them. Formation energies were checked only for 8 interstitial 3d metals in Si, and were 0.43 eV (16%) from measured ones on average, and mostly too low.", "formation_energies": "They are VASP's, all lowered by 0.01 eV, which is our DFT code's difference from it on single points at a charge of +1, each with its own elements. That is because VASP's PAW files here are lighter."}, "values": {"host_band_gap_in_HSE06_eV": 1.09, "stable_charges": [1, 0, -1], "transition_levels": [{"charges": "+1/0", "above_valence_band_eV": 0.65, "below_conduction_band_eV": 0.44}, {"charges": "0/-1", "above_valence_band_eV": 1.03, "below_conduction_band_eV": 0.06}], "formation_energy_with_fermi_level_at_valence_band_top_eV": {"+1": 2.97, "0": 3.62, "-1": 4.66, "-2": 6.33}, "formation_energy_with_fermi_level_in_mid_gap_eV": 3.52, "growth_for_these_energies": {"favours_the_defect": "most", "chemical_potentials_from_elements_at_0_K_eV": {"W": 0.0, "Al": -0.48}, "in_equilibrium_with": ["elemental Sb", "elemental W", "solid AlSb from the Materials Project"]}, "unpaired_electrons": {"+1": 2, "0": null, "-1": 0}, "capture_of_a_carrier": {"check_of_the_relaxation_energy": {"method": "r²SCAN+rVV10 in VASP, on its own structures, corrected for each cell's size", "in_the_first_supercell_at_one_k_point_eV": 0.05, "in_96_atoms_with_four_k_points_eV": 0.06}, "charge_before": 0, "captures": "hole", "zero_phonon_line_eV": 0.65, "relaxation_energy_eV": 0.05, "mean_phonon_energy_meV": null, "huang_rhys_factor": null, "classical_barrier_to_nonradiative_capture_eV": null, "emission_peak_if_radiative_eV": 0.6, "emission_width_at_300_K_eV": 0.12}}, "bader_charges": {"method": "Bader's partition of r²SCAN+rVV10's density in our DFT code, on VASP's structures and spins, in units of e. They are usually much smaller than formal charges.", "by_the_cell's_charge": {"+1": {"guest": 0.57, "atom_that_it_replaces": 1.84, "nearest_neighbours": [{"element": "Sb", "count": 4, "mean_charge": -0.72, "in_the_perfect_crystal": -1.12}]}, "0": {"guest": 0.49, "atom_that_it_replaces": 1.84, "nearest_neighbours": [{"element": "Sb", "count": 4, "mean_charge": -0.74, "in_the_perfect_crystal": -1.12}]}, "−1": {"guest": 0.4, "atom_that_it_replaces": 1.84, "nearest_neighbours": [{"element": "Sb", "count": 4, "mean_charge": -0.75, "in_the_perfect_crystal": -1.12}]}}}, "second_code": {"method": "Our DFT code repeated the stable states in r²SCAN+rVV10 as single points on VASP's structures and spins, with its own PAW files and its own energies of the elements. It then searched each for a lower electronic state, with the spin free and the atoms held. The structures, the band edges, any change in a larger supercell and any hydrogen-like estimate are taken from the first calculation, so those aren't checked.", "levels_above_valence_band": {"(+1/0)": {"VASP_eV": 0.65, "dft_eV": 0.68, "difference_as_percent_of_the_gap": 1.9}, "(0/−1)": {"VASP_eV": 1.03, "dft_eV": 1.06, "difference_as_percent_of_the_gap": 2.3}}, "formation_energy_from_the_elements_in_mid_gap": {"VASP_eV": 4.01, "dft_eV": 4.0, "difference_as_percent": -0.2}, "search_by_charge": {"+1": "It found no state more than 0.05 eV lower.", "0": "It found no state more than 0.05 eV lower.", "−1": "It found no state more than 0.05 eV lower."}}, "g0w0": {"method": "Our DFT code ran G₀W₀ from r²SCAN, without spin–orbit coupling, on the host's own cell, with a k-mesh of 5×5×3, and on the defect's closed shells, with the supercell's 48 sites and one k-point. A closed shell's quasiparticle gives the level with the atoms held, and our own code corrects that for the cell's size, taking its charge as a point. VASP's energy of the relaxation that follows is added where an electron leaves, and subtracted where one arrives. A level that takes several electrons at once is the mean of its steps. These levels weren't converged in the cell's size or checked against measurements, and a d or f level can depend strongly on the functional from which G₀W₀ starts.", "host's_gap_eV": 1.2, "levels": {"(0/−1)": {"r²SCAN+rVV10's_level_as_percent_of_HSE06's_gap": 94, "G₀W₀'s_level_above_its_valence_band_eV": 1.08, "as_percent_of_its_gap": 90, "steps": [{"from_charge": -1, "to_charge": 0, "G₀W₀'s_level_with_the_atoms_held_eV": 1.05, "r²SCAN+rVV10's_relaxation_energy_eV": 0.03, "change_in_a_larger_supercell_eV": -0.01}]}}}}, "HSE06": {"method": {"name": "HSE06 supercell at one k-point, with the atoms relaxed from where r²SCAN+rVV10 left them after a search in PBEsol, and also from where the other hybrid did, and corrected for its size, with r²SCAN+rVV10's changes of energy in a larger supercell of 96 atoms at four k-points", "program": "Our DFT code, after the semilocal runs in VASP 6.6.1, with our own scripts for the search, the relaxations and the size correction", "known_error": "As it's run here, against 33 measured levels of 4d and 5d metals on a site (21 in Si or Ge), this method was 0.12 eV off on average, or 10% of the gap (32% at worst), and mostly too high, where guessing mid-gap is 26% off. Any that it didn't find in the gap (6) count as at its edge. That passed our mark. The tests of the method as it's run here weren't blind: the calculation, and our rules for which values count, were refined after results on those cases had been seen, though nothing was fitted to them."}, "values": {"host_band_gap_eV": 1.09, "stable_charges": [1, 0, -1], "transition_levels": [{"charges": "+1/0", "above_valence_band_eV": 0.61, "below_conduction_band_eV": 0.49}, {"charges": "0/-1", "above_valence_band_eV": 1.04, "below_conduction_band_eV": 0.06}], "capture_of_a_carrier": {"check_of_the_relaxation_energy": {"method": "r²SCAN+rVV10 in VASP, on its own structures, corrected for each cell's size", "in_the_first_supercell_at_one_k_point_eV": 0.05, "in_96_atoms_with_four_k_points_eV": 0.06}, "charge_before": 0, "captures": "hole", "zero_phonon_line_eV": 0.61, "relaxation_energy_eV": 0.06, "mean_phonon_energy_meV": null, "huang_rhys_factor": null, "classical_barrier_to_nonradiative_capture_eV": null, "emission_peak_if_radiative_eV": 0.54, "emission_width_at_300_K_eV": 0.14}}}, "DD-RSH-CAM": {"method": {"name": "DD-RSH-CAM supercell at one k-point, with the atoms relaxed from where r²SCAN+rVV10 left them after a search in PBEsol, and corrected for its size, with r²SCAN+rVV10's changes of energy in a larger supercell of 96 atoms at four k-points", "program": "Our DFT code, after the semilocal runs in VASP 6.6.1, with our own scripts for the search, the relaxations and the size correction", "known_error": "As it's run here, against 31 measured levels of 4d and 5d metals on a site (21 in Si or Ge), this method was 0.17 eV off on average, or 13% of the gap (32% at worst), and mostly too high, where guessing mid-gap is 25% off. Any that it didn't find in the gap (6) count as at its edge. That passed our mark. It gave no value for 2 more. The tests of the method as it's run here weren't blind: the calculation, and our rules for which values count, were refined after results on those cases had been seen, though nothing was fitted to them."}, "values": {"host_band_gap_eV": 1.16, "stable_charges": [1, 0, -1], "transition_levels": [{"charges": "+1/0", "above_valence_band_eV": 0.58, "below_conduction_band_eV": 0.58}, {"charges": "0/-1", "above_valence_band_eV": 1.12, "below_conduction_band_eV": 0.04}], "capture_of_a_carrier": {"charge_before": 0, "captures": "hole", "zero_phonon_line_eV": 0.58, "relaxation_energy_eV": 0.18, "mean_phonon_energy_meV": 18, "huang_rhys_factor": 9.8, "classical_barrier_to_nonradiative_capture_eV": 0.24, "emission_peak_if_radiative_eV": 0.41, "emission_width_at_300_K_eV": 0.23}}}}, "agreement": "The functionals r²SCAN+rVV10, HSE06 and DD-RSH-CAM agree that this defect can turn positive (a donor level) or negative (an acceptor level), and that it is stable at a charge of +1, 0 and −1. A level counts here however deep it is, and needn't dope the crystal. Of the levels that can be compared, (+1/0) differs most: r²SCAN+rVV10, HSE06 and DD-RSH-CAM put it 60%, 56% and 50% of the way up their gaps, and differ by 10% of the gap. These results aren't independent: the hybrids start from r²SCAN+rVV10's structures and spins, or from each other's, and try no other charge, and r²SCAN+rVV10 takes HSE06's band edges. At a charge of 0 their spins differ, with a net moment of 1 μB in r²SCAN+rVV10, 1 μB in HSE06 and 3 μB in DD-RSH-CAM.", "formation_energy_from_the_elements_in_mid_gap": {"about": "The guest comes from its element at 0 K, and any atom that it replaces returns to its own, so no compound limits their chemical potentials. The Fermi level is in the middle of HSE06's gap, and each method has its own lowest charge there. The elements have r²SCAN's structures and magnetic orders in each method, but for weak moments and moves worth under 0.05 eV, and any change that r²SCAN found in a larger supercell is added in each. Unless it's noted otherwise, the r²SCAN and rev-vdW-DF2 values are VASP's, shifted by our DFT code's difference from it on single points in r²SCAN. The HSE06 value comes from the same code and supercells as its levels, with no dispersion forces. The rev-vdW-DF2 value comes from single points in VASP on r²SCAN's structures and spins, at each charge within 0.5 eV of the lowest in r²SCAN. HSE06's and rev-vdW-DF2's formation energies haven't been checked against measurements. The charge in mid-gap is +1 in r²SCAN+rVV10, +1 in HSE06, 0 in rev-vdW-DF2. HSE06's value rests on elemental W, and a hybrid is poorly suited to a metal with partly filled d bands.", "r²SCAN+rVV10": {"program": "VASP, shifted towards our DFT code", "charge": 1, "energy_eV": 4.0}, "HSE06": {"program": "our DFT code", "charge": 1, "energy_eV": 4.2, "by_charge_with_fermi_level_at_valence_band_top_eV": {"+1": 3.65, "0": 4.26, "−1": 5.29}}, "rev-vdW-DF2": {"program": "VASP, shifted towards our DFT code", "charge": 0, "energy_eV": 4.1}, "agreement": {"on_the_sign": "they agree", "spread_eV": 0.2, "spread_as_percent_of_the_mean_size": 5}}, "explaining_quantities": {"about": "These are for the first supercell, and the charges that came out stable, except those whose energy is only an estimate. Each functional relaxes from the last one's structure, and stops once it's predicted to gain under 8 meV more (16 in r²SCAN, after its first step), so distances may be a few hundredths of an Å off its own minimum, or still the last one's. One k-point can split bonds that should be equal, by as much as 6% for a soft centre in a narrow gap, and so a splitting of that size doesn't show a real distortion. A guest's move off its site may be false too. Orbitals are Kohn–Sham ones at the supercell's one k-point, which misses the band edges, and count from that functional's own valence-band top with no correction for the cell's charge, so they aren't transition levels. The nearest atoms needn't all be bonded.", "host_band_edges_on_r²SCAN+rVV10's_structure_with_the_mean_potentials_aligned": {"r²SCAN+rVV10": {"valence_band_top_eV": 0.0, "conduction_band_bottom_eV": 0.73}, "HSE06": {"valence_band_top_eV": -0.23, "conduction_band_bottom_eV": 0.86}}, "host_static_permittivity_in_r²SCAN_principal_values": [13.6, 13.6, 13.6], "r²SCAN+rVV10": {"moments_and_shares": "within VASP's atomic spheres", "nearest_atoms_of_the_replaced_atom_Å": {"Sb": [2.66, 2.66, 2.66, 2.66]}, "by_charge": {"+1": {"nearest_atoms_Å": {"Sb": [2.66, 2.66, 2.67, 2.67]}, "guest_off_its_site_Å": 0.04, "largest_move_of_a_host_atom_Å": 0.05, "the_cell's_moment_μB": 2, "moment_on_the_guest_μB": 1.7, "highest_filled_orbital": {"eV": -0.33, "percent_on_the_guest": 8}, "lowest_empty_orbital": {"eV": 0.72, "percent_on_the_guest": 67}}, "0": {"is_settled": false, "nearest_atoms_Å": {"Sb": [2.64, 2.64, 2.64, 2.64]}, "guest_off_its_site_Å": 0.03, "largest_move_of_a_host_atom_Å": 0.05, "the_cell's_moment_μB": 1, "moment_on_the_guest_μB": 0.88, "highest_filled_orbital": {"eV": 0.42, "percent_on_the_guest": 68}, "lowest_empty_orbital": {"eV": 0.88, "percent_on_the_guest": 70}}, "-1": {"nearest_atoms_Å": {"Sb": [2.62, 2.62, 2.62, 2.62]}, "guest_off_its_site_Å": 0.02, "largest_move_of_a_host_atom_Å": 0.06, "the_cell's_moment_μB": 0, "highest_filled_orbital": {"eV": 0.55, "percent_on_the_guest": 74}, "lowest_empty_orbital": {"eV": 1.29, "percent_on_the_guest": 42}}}}, "HSE06": {"moments_and_shares": "Hirshfeld's and Voronoi's, in our DFT code", "nearest_atoms_of_the_replaced_atom_Å": {"Sb": [2.65, 2.65, 2.66, 2.66]}, "by_charge": {"+1": {"no_atom_moved_in_this_functional": true, "nearest_atoms_Å": {"Sb": [2.66, 2.66, 2.66, 2.67]}, "guest_off_its_site_Å": 0.04, "largest_move_of_a_host_atom_Å": 0.05, "the_cell's_moment_μB": 2, "moment_on_the_guest_μB": 1.75, "highest_filled_orbital": {"eV": -0.36, "percent_on_the_guest": 4}, "lowest_empty_orbital": {"eV": 1.08, "percent_on_the_guest": 37}}, "0": {"no_atom_moved_in_this_functional": true, "nearest_atoms_Å": {"Sb": [2.63, 2.64, 2.64, 2.64]}, "guest_off_its_site_Å": 0.03, "largest_move_of_a_host_atom_Å": 0.05, "the_cell's_moment_μB": 1, "moment_on_the_guest_μB": 0.87, "highest_filled_orbital": {"eV": 0.31, "percent_on_the_guest": 48}, "lowest_empty_orbital": {"eV": 1.36, "percent_on_the_guest": 43}}, "-1": {"nearest_atoms_Å": {"Sb": [2.61, 2.61, 2.62, 2.62]}, "guest_off_its_site_Å": 0.02, "largest_move_of_a_host_atom_Å": 0.05, "the_cell's_moment_μB": 0, "highest_filled_orbital": {"eV": 0.48, "percent_on_the_guest": 52}, "lowest_empty_orbital": {"eV": 1.7, "percent_on_the_guest": 24}}}}, "DD-RSH-CAM": {"moments_and_shares": "Hirshfeld's and Voronoi's, in our DFT code", "nearest_atoms_of_the_replaced_atom_Å": {"Sb": [2.65, 2.65, 2.65, 2.65]}, "by_charge": {"+1": {"nearest_atoms_Å": {"Sb": [2.66, 2.66, 2.66, 2.66]}, "guest_off_its_site_Å": 0.05, "largest_move_of_a_host_atom_Å": 0.05, "the_cell's_moment_μB": 2, "moment_on_the_guest_μB": 1.84, "highest_filled_orbital": {"eV": -0.35, "percent_on_the_guest": 4}, "lowest_empty_orbital": {"eV": 1.09, "percent_on_the_guest": 36}}, "0": {"nearest_atoms_Å": {"Sb": [2.68, 2.68, 2.68, 2.68]}, "guest_off_its_site_Å": 0.11, "largest_move_of_a_host_atom_Å": 0.14, "the_cell's_moment_μB": 3, "moment_on_the_guest_μB": 2.39, "highest_filled_orbital": {"eV": 0.33, "percent_on_the_guest": 34}, "lowest_empty_orbital": {"eV": 1.29, "percent_on_the_guest": 36}}, "-1": {"nearest_atoms_Å": {"Sb": [2.61, 2.61, 2.62, 2.62]}, "guest_off_its_site_Å": 0.02, "largest_move_of_a_host_atom_Å": 0.05, "the_cell's_moment_μB": 0, "highest_filled_orbital": {"eV": 0.42, "percent_on_the_guest": 51}, "lowest_empty_orbital": {"eV": 1.72, "percent_on_the_guest": 24}}}}}, "structure": {"host": {"relaxed_in": "r²SCAN+rVV10", "relaxed_by": "our DFT code", "cell": {"a": 4.338, "c": 6.129}, "sites": [["Ga", "1a", 0, 0, 0], ["Al", "1c", 0.5, 0.5, 0.5], ["Sb", "2g", 0, 0.5, 0.2487]], "starting_structure": "an ordered model of a disordered alloy, made by putting other elements into a structure from the Materials Project or the Crystallography Open Database and relaxing it with the learned potential PET-OMat"}, "defect_in_r²SCAN+rVV10": {"supercell_vectors_Å": [[-4.338, -8.677, -6.129], [4.338, -8.677, 6.129], [-8.677, 4.338, 6.129]], "the_16_nearest_atoms_from_the_guest_by_charge_Å": {"+1": [["Sb", 2.14, -0.01, -1.58], ["Sb", -2.15, -0.01, -1.57], ["Sb", -0.01, 2.2, 1.51], ["Sb", -0.02, -2.2, 1.5], ["Ga", 2.19, 2.16, 3.03], ["Ga", 2.19, -2.16, 3.03], ["Ga", -2.21, 2.16, 3.04], ["Al", 4.33, -0.02, -0.02], ["Ga", -2.21, -2.18, 3.05], ["Al", -4.36, -0.01, -0.02], ["Al", 0.01, 4.37, -0.08], ["Al", 0.0, -4.37, -0.08], ["Ga", -2.15, 2.19, -3.12], ["Ga", 2.14, -2.21, -3.13], ["Ga", 2.17, 2.19, -3.13], ["Ga", -2.16, -2.2, -3.13]], "0, not settled": [["Sb", -2.15, -0.02, -1.53], ["Sb", 2.13, -0.01, -1.55], ["Sb", 0.01, 2.18, 1.49], ["Sb", -0.01, -2.19, 1.48], ["Ga", -2.17, 2.17, 3.03], ["Ga", 2.16, -2.19, 3.03], ["Ga", 2.17, 2.17, 3.03], ["Al", 4.33, -0.01, -0.01], ["Ga", -2.17, -2.18, 3.05], ["Ga", -2.15, 2.16, -3.1], ["Al", -4.35, -0.01, -0.01], ["Al", 0.01, 4.36, -0.07], ["Ga", -2.16, -2.18, -3.1], ["Ga", 2.16, -2.18, -3.11], ["Al", 0.0, -4.37, -0.07], ["Ga", 2.18, 2.16, -3.12]], "-1": [["Sb", 2.13, -0.01, -1.52], ["Sb", 0.01, 2.14, 1.5], ["Sb", -2.13, -0.02, -1.52], ["Sb", 0.0, -2.15, 1.5], ["Ga", -2.14, 2.15, -3.08], ["Ga", -2.14, 2.18, 3.06], ["Al", -4.33, 0.0, 0.0], ["Ga", 2.17, 2.18, 3.05], ["Al", 0.01, 4.33, -0.02], ["Ga", 2.16, -2.19, 3.05], ["Ga", -2.14, -2.18, 3.08], ["Al", 4.34, 0.0, 0.0], ["Al", 0.0, -4.34, -0.02], ["Ga", 2.18, -2.17, -3.07], ["Ga", -2.16, -2.18, -3.08], ["Ga", 2.2, 2.14, -3.09]]}}}, "notes": {"on all the methods": ["Charges from +3 to −3 were calculated, in a supercell of 48 atoms whose images lie 11.5 Å apart. There, at one mean-value k-point, away from Γ, VASP relaxed 39 defect structures with PBEsol, and then, with r²SCAN+rVV10, the best at each charge that the defect held. A relaxation stops, often at its first step in the second functional, once it is predicted to gain under 4 meV more in the first or 8 meV in the second (16 after its first step), and that gain is counted. One that runs out of steps may have up to 50 meV left. The size correction (after Kumagai and Oba) uses a static permittivity of 13.6. Of the structures in PBEsol, 12 began from random distortions, at charges of +1, 0 and −1. Where PBEsol left other forms near the best there, the lowest few were relaxed in r²SCAN+rVV10 too. That stage found no clearly lower state that is counted.", "Only the nearest neighbours are listed, so longer bonds may be left out.", "Every value leaves out spin–orbit coupling, which in r²SCAN+rVV10 narrows the host's gap by 0.21 eV (28%). It is strong in the 5d shell of W, so any level or spin that involves that shell is less sure.", "The host was relaxed with its symmetry kept. On a coarser k-mesh that both codes took, VASP's gap with the supercell's PAW files differs from our DFT code's in HSE06 by +0.032 eV (+2.9%), and in DD-RSH-CAM by +0.132 eV (+11.2%). The conduction-band bottom is set by our DFT code's gap, so depths below it from VASP's cells would change by as much against VASP's own.", "DD-RSH-CAM's share of exact exchange comes from the electronic permittivity in r²SCAN, and wasn't made self-consistent. Fitted to the screening in the random-phase approximation on r²SCAN's bands, its inverse range is 1.15 Å⁻¹.", "The search can still miss a lower structure. In 91 settled defects of a random sample, twelve further random starting structures at each charge that they held lowered the least energy at some Fermi level by over 0.1 eV in 11, in r²SCAN's first supercell. The median of those falls was 0.4 eV (17% of the gap), and the largest 1.9 eV. Counting unstable charges too, 27 of 424 states fell by over 0.1 eV. This record's values include no such further random structures.", "To scale any error here, 0.1 eV is 9.1% of this crystal's gap in HSE06. The tests and other runs of ours that the methods' notes cite mostly used earlier builds of the programs."], "on r²SCAN+rVV10": ["Aligned by the mean electrostatic potential, HSE06's valence-band top lies 0.23 eV below r²SCAN+rVV10's, and its conduction-band bottom 0.13 eV above r²SCAN+rVV10's, whose gap is 0.73 eV with the supercell's settings. Unless it is said below, a deep level stays put while those edges move, so its depth changes by that edge's shift.", "With r²SCAN+rVV10, VASP also relaxed the states that are stable or nearly so in a larger supercell, of 96 atoms whose images lie 15.0 Å apart, and corrected them likewise. That changed their energies by +0.11 eV at +1, +0.09 eV at 0 and +0.08 eV at −1. In that cell they and the perfect crystal were last relaxed with four k-points in place of one, which by itself changed their energies by up to 0.09 eV. The results include those changes, while the structures and the relaxation that follows a capture are the first cell's. Any other charge takes the change of the nearest one that was repeated. Counting from the valence-band top, the first cell alone gave (+1/0) at 0.68 eV; (0/−1) at 1.04 eV. A still larger cell might move the formation energy by up to as much again, either way.", "At a charge of +1, with two unpaired electrons and 83% of the atoms' spin on one W, it has 4 Sb at 2.66 Å, where Al had 4 Sb at 2.66 Å. At a charge of 0, with one unpaired electron and 85% of the atoms' spin on one W, it has 4 Sb at 2.64 Å, where Al had 4 Sb at 2.66 Å. At a charge of −1, it has 4 Sb at 2.62 Å, where Al had 4 Sb at 2.66 Å.", "These energies put the crystal 4 meV per atom above its competing phases of other formulas, which is within the functional's error, so it is taken as level with them, which narrows the chemical potentials' range or fixes them.", "At a charge of 0 the defect can capture a hole from the valence-band top, which frees 0.65 eV. The atoms then move, by 1.2 amu^½ Å in mass-weighted distance, and give 0.05 eV to phonons, so the emission peaks at 0.60 eV. Of that relaxation, 0.02 eV is the correction for the cell's size, mostly for the ions' polarisation beyond it. The motion and its forces are only those within the cell. They relax too little within the cell for the phonons' energy to be told from noise, but by a classical estimate the band is 0.12 eV wide at half its height at 300 K. As it came, that energy is 22 meV, for a Huang–Rhys factor of 2.3, which is only for information. The two states' parabolas cross 1.9 eV up, which is the classical barrier to capture without light. Any error in HSE06's gap passes into these energies. This isn't the light of a transition within W's own d or f shells, which wasn't calculated. With so little relaxation the barrier can't be told from noise either. In our tests of an earlier version of this method in GaN, emission peaks were 0.15 to 0.9 eV too low, or 4 to 26% of its gap.", "Where W has a partly filled d or f shell, its levels are less sure, since r²SCAN misplaces such a shell. The spin isn't settled, since in the first supercell, with three unpaired electrons the charge of 0 lies only about 0.09 eV higher than with one.", "With the Fermi level at the valence-band top, the formation energy is 4.07 eV at a charge of +3 and 8.31 eV at −3. By these runs those charges are never stable, and in a larger cell the defect may not keep them.", "At a charge of −2, where it isn't stable, the last carriers may be the band's own, which only so small a cell holds near the defect. The level (0/−1) lies inside r²SCAN's own conduction band, and would leave the gap if it moved with that edge to HSE06's. The level (0/−1) lies so near the conduction-band bottom that the charge −1 may not be stable.", "The chemical potentials rest on energies at 0 K in r²SCAN+rVV10, by our DFT code, of the elements, the host and any competing phases, each relaxed within its symmetry and searched for lower magnetic states in small cells. Those phases were picked from lists of known and predicted crystals by earlier calculations and learned potentials' estimates, so one may have been missed. Unmeasured cells that seem to be only the host with a little of the guest weren't counted."], "on HSE06": ["Our DFT code then relaxed the perfect cell and nine of the defect's structures in HSE06, on the same lattice but without dispersion forces. The perfect cell's atoms moved by up to 0.01 Å, which gained 0.00 eV, and the defect's structures were given the same moves beforehand. The valence-band top and the gap of 1.09 eV are HSE06's by our DFT code for the crystal's own cell, whose atoms were relaxed likewise, but on a k-mesh and with its symmetry kept. That hardly changed the gap.", "At each structure's end our DFT code searched for a lower electronic state, with the net spin free. The atoms were held in that search, so it can miss a state that is lower only once they have moved. For the states that count it found none more than 0.03 eV lower.", "At a charge of 0 the defect was also relaxed from the structure and spin that it has in DD-RSH-CAM, which gave no clearly lower state that it holds tightly.", "With r²SCAN+rVV10, VASP also relaxed the states that are stable or nearly so in a larger supercell, of 96 atoms whose images lie 15.0 Å apart, and corrected them likewise. That changed their energies by +0.11 eV at +1, +0.09 eV at 0 and +0.08 eV at −1. In that cell they and the perfect crystal were last relaxed with four k-points in place of one, which by itself changed their energies by up to 0.09 eV. HSE06 wasn't run in that cell, and its energies at those charges are given the same changes. Any other charge takes the change of the nearest one that was repeated.", "As the Fermi level rises through the gap, the defect's charge goes from +1 to 0, then −1. (+1/0) lies 0.61 eV above the valence-band top and 0.49 eV below the conduction-band bottom. (0/−1) lies 1.04 eV above the valence-band top and 0.06 eV below the conduction-band bottom.", "Counting from the valence-band top, the study from r²SCAN+rVV10's energies, in the same gap, has (+1/0) at 0.65 eV; (0/−1) at 1.03 eV.", "At a charge of +1, with two unpaired electrons and 86% of the atoms' spin on one W, it has 4 Sb at 2.66 Å, where Al had 4 Sb at 2.66 Å. At a charge of 0, with one unpaired electron and 85% of the atoms' spin on one W, it has 4 Sb at 2.64 Å, where Al had 4 Sb at 2.66 Å. At a charge of −1, it has 4 Sb at 2.62 Å, where Al had 4 Sb at 2.66 Å.", "The defect's own relaxation in HSE06 gained 0.01 eV at +3, 0.00 eV at +1, 0.00 eV at 0, 0.00 eV at −1, 0.00 eV at −2 and 0.00 eV at −3.", "At a charge of 0 the defect can capture a hole from the valence-band top, which frees 0.61 eV. The atoms then move, by 1.2 amu^½ Å in mass-weighted distance, and give 0.06 eV to phonons, so the emission peaks at 0.54 eV. They relax too little within the cell for the phonons' energy to be told from noise, but by a classical estimate the band is 0.14 eV wide at half its height at 300 K. As it came, that energy is 21 meV, for a Huang–Rhys factor of 3.0, which is only for information. The two states' parabolas cross 1.1 eV up, which is the classical barrier to capture without light. Any error in HSE06's gap passes into these energies. This isn't the light of a transition within W's own d or f shells, which wasn't calculated. With so little relaxation the barrier can't be told from noise either. This hybrid's light, as it's calculated here, wasn't checked against measurement.", "Where W has a partly filled d or f shell, its levels are less sure, since its starting structures and spins come from semilocal functionals, and a hybrid too can misplace such a shell.", "The level (0/−1) lies so near the conduction-band bottom that the charge −1 may not be stable."], "on DD-RSH-CAM": ["Our DFT code then relaxed the perfect cell and eight of the defect's structures in DD-RSH-CAM, on the same lattice but without dispersion forces. The perfect cell's atoms moved by up to 0.02 Å, which gained 0.02 eV, and the defect's structures were given the same moves beforehand. The valence-band top and the gap of 1.16 eV are DD-RSH-CAM's by our DFT code for the crystal's own cell, whose atoms were relaxed likewise, but on a k-mesh and with its symmetry kept. That narrowed the gap by 0.01 eV. DD-RSH-CAM's share of exact exchange falls from 100% at short range to 8% at long range, which is the inverse of the crystal's electronic permittivity, and is half way between at 0.4 Å.", "At each structure's end our DFT code searched for a lower electronic state, with the net spin free. The atoms were held in that search, so it can miss a state that is lower only once they have moved. At a charge of +3 it found a state 0.06 eV lower, with a net moment of 2.0 μB, which isn't counted, since a carrier is in a band or a wide orbital there, which gains too much by exchange with itself in so small a cell.", "With r²SCAN+rVV10, VASP also relaxed the states that are stable or nearly so in a larger supercell, of 96 atoms whose images lie 15.0 Å apart, and corrected them likewise. That changed their energies by +0.11 eV at +1, +0.09 eV at 0 and +0.08 eV at −1. In that cell they and the perfect crystal were last relaxed with four k-points in place of one, which by itself changed their energies by up to 0.09 eV. DD-RSH-CAM wasn't run in that cell, and its energies at those charges are given the same changes. Any other charge takes the change of the nearest one that was repeated.", "As the Fermi level rises through the gap, the defect's charge goes from +1 to 0, then −1. (+1/0) lies 0.58 eV above the valence-band top and 0.58 eV below the conduction-band bottom. (0/−1) lies 1.12 eV above the valence-band top and 0.04 eV below the conduction-band bottom.", "Counting from the valence-band top, the study from r²SCAN+rVV10's energies, in HSE06's gap of 1.1 eV, has (+1/0) at 0.65 eV; (0/−1) at 1.03 eV. That puts (+1/0) 0.44 eV and (0/−1) 0.06 eV below HSE06's conduction-band bottom.", "At a charge of +1, with two unpaired electrons and 89% of the atoms' spin on one W, it has 4 Sb at 2.66 Å, where Al had 4 Sb at 2.65 Å. At a charge of 0, with three unpaired electrons and 79% of the atoms' spin on one W, it has 4 Sb at 2.68 Å, where Al had 4 Sb at 2.65 Å. At a charge of −1, it has 4 Sb at 2.61 Å, where Al had 4 Sb at 2.65 Å.", "The defect's own relaxation in DD-RSH-CAM gained 0.01 eV at +3, 0.00 eV at +1, 0.01 eV at 0, 0.01 eV at −1, 0.01 eV at −2 and 0.01 eV at −3.", "At a charge of 0 the defect can capture a hole from the valence-band top, which frees 0.58 eV. The atoms then move, by 4.1 amu^½ Å in mass-weighted distance, and give 0.18 eV to phonons, so the emission peaks at 0.41 eV. Of that relaxation, 0.02 eV is the correction for the cell's size, mostly for the ions' polarisation beyond it. The motion and its forces are only those within the cell. By the forces that set off that motion, the phonons' mean energy is 18 meV, and so the Huang–Rhys factor is 9.8. That makes the band 0.13 eV wide at half its height in the cold, and 0.23 eV at 300 K. The two states' parabolas cross 0.24 eV up, which is the classical barrier to capture without light. Any error in DD-RSH-CAM's gap passes into these energies. Stiff modes rule the phonons' mean energy, so the Huang–Rhys factor is a lower bound. This isn't the light of a transition within W's own d or f shells, which wasn't calculated. This hybrid's light, as it's calculated here, wasn't checked against measurement. This capture's relaxation rests on one k-point in the first supercell, and has no usable check on more. ", "Where W has a partly filled d or f shell, its levels are less sure, since its starting structures and spins come from semilocal functionals, and a hybrid too can misplace such a shell.", "The level (0/−1) lies so near the conduction-band bottom that the charge −1 may not be stable."]}, "run_times": ["HSE06 single point, with a search for lower states, in our DFT code, 2 runs (48 atoms): 170 to 322 s each on 8 vCPUs (AMD EPYC, Intel Xeon).", "HSE06 relaxation, with a search for lower states, in our DFT code, 10 runs (48 atoms): 96 to 1,188 s each on 8 vCPUs (AMD EPYC, Intel Xeon).", "HSE06 band edges of the host in our DFT code, 2 runs (4 atoms): 9 to 13 s each on 16 vCPUs (AMD EPYC, Intel Xeon).", "HSE06 relaxation of the host's own cell in our DFT code (4 atoms): 20 s on 8 vCPUs (Intel Xeon).", "DD-RSH-CAM single point, with a search for lower states, in our DFT code, 2 runs (48 atoms): 326 to 668 s each on 8 vCPUs (Intel Xeon).", "DD-RSH-CAM relaxation, with a search for lower states, in our DFT code, 9 runs (48 atoms): 146 to 2,797 s each on 8 vCPUs (AMD EPYC, Intel Xeon).", "DD-RSH-CAM band edges of the host in our DFT code, 2 runs (4 atoms): 12 s each on 16 vCPUs (AMD EPYC).", "DD-RSH-CAM relaxation of the host's own cell in our DFT code (4 atoms): 11 s on 8 vCPUs (AMD EPYC).", "HSE06 single point of a reference in our DFT code, 2 runs (1 atoms): 9 to 14 s each on 8 vCPUs (AMD EPYC).", "r²SCAN+rVV10 single point, with a search for lower states, in our DFT code, 4 runs (48 atoms): 51 to 174 s each on 8 vCPUs (AMD EPYC, Intel Xeon).", "r²SCAN+rVV10 single point of a reference in our DFT code, 2 runs (1 atoms): 4 s each on 8 vCPUs (AMD EPYC).", "G₀W₀ of the host in our DFT code (4 atoms): 18 s on 16 vCPUs (Intel Xeon).", "G₀W₀ of a doped supercell in our DFT code (48 atoms): 50 s on 16 vCPUs (AMD EPYC)."]}